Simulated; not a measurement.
{"formula": "Ba8Bi4H2O", "space_group": "I4/mmm", "property": "relaxed structure and formation energy", "method": {"name": "r²SCAN+rVV10", "program": "our DFT code", "known_error": "On compounds with a large volume per atom in our tests, it missed measured formation enthalpies by 0.06 eV per atom and volumes by 1.7% on average. Its competing phases and elements may have used any of our builds. Put on one zero, their energies agreed within 0.13 meV per atom in nine of ten, but about one magnetic run in fifty ended in another state."}, "notes": ["The values with spin–orbit coupling rest on a further run, with no atom moved. All the others leave it out. In our tests on six compounds, our DFT code and VASP differed by 0.01 eV per atom on average in the coupling's effect on the formation energy.", "The hull is built from a list of measured and predicted phases of these elements, in the same method. Most of those were relaxed by a learned potential and then loosely by DFT, which in a few left the potential's cell as it was.", "Without spin–orbit coupling, which lowers free atoms of Tl, Pb, Bi and Po, the cohesive energy is too high.", "A label such as Ba1 counts that element's sites, in the structure's order.", "The formation energy is relative to bcc Ba, rhombohedral Bi, O₂ molecules and H₂ molecules.", "Our list of phases has no other structure of this formula, so none was compared.", "Its two gaps alone don't show whether spin–orbit coupling has inverted the bands.", "Without spin–orbit coupling, the gap in r²SCAN+rVV10 of a compound of Pb, Bi or Po can be far wider than the real one, as it is in PbTe and Bi₂Te₃.", "With spin–orbit coupling a gap in r²SCAN+rVV10 is usually too narrow, unless the bands are inverted, so it needn't be nearer the real one than the gap without."], "caution": "Some of these results are doubtful; see the notes after them.", "structure": {"cell": {"a": 5.225, "c": 38.235}, "sites": [["Ba", "4c", 0, 0.5, 0], ["Ba", "4d", 0, 0.5, 0.25], ["Ba", "4e", 0, 0, 0.084], ["Ba", "4e", 0, 0, 0.3403], ["Bi", "4e", 0, 0, 0.1795], ["Bi", "4e", 0, 0, 0.4328], ["O", "2a", 0, 0, 0], ["H", "4e", 0, 0, 0.271]], "relaxed_in": "r²SCAN+rVV10", "before_relaxation": {"source": "a calculated one from the Materials Project", "space_group": "I4/mmm", "cell": {"a": 5.312, "c": 38.704}, "sites": [["Ba", "4c", 0, 0.5, 0], ["Ba", "4d", 0, 0.5, 0.25], ["Ba", "4e", 0, 0, 0.0842], ["Ba", "4e", 0, 0, 0.3399], ["Bi", "4e", 0, 0, 0.1796], ["Bi", "4e", 0, 0, 0.4325], ["O", "2a", 0, 0, 0], ["H", "4e", 0, 0, 0.2709]]}}, "values": {"formation_energy_eV_per_atom": -1.362, "energy_above_hull_meV_per_atom": 6, "cohesive_energy_eV_per_atom": 3.73, "band_gap_eV": 0.83, "gap_is_direct": true, "least_direct_gap_eV": 0.83, "density_g_per_cm3": 6.21, "volume_Å3_per_atom": 34.79, "magnetic_order": "none", "formation_energy_with_spin_orbit_eV_per_atom": -1.348, "band_gap_with_spin_orbit_eV": 0.33, "least_direct_gap_with_spin_orbit_eV": 0.33, "dimensions_of_bonding": 3, "is_polar": false, "nearest_neighbours_Å": {"Ba–O": 2.61, "Ba–H": 2.65, "Bi–H": 3.5, "Ba–Bi": 3.54}, "neighbours": {"Ba1": "2 O at 2.61 Å (180° apart) and 4 Bi at 3.67 Å", "Ba2": "4 H at 2.73 Å, 4 Ba at 3.69 Å and 4 Bi at 3.75 Å", "Ba3": "1 O at 3.21 Å and 5 Bi (1 at 3.65 and 4 at 3.75 Å)", "Ba4": "1 H at 2.65 Å and 5 Bi (1 at 3.54 and 4 at 3.77 Å)", "Bi1": "1 H at 3.50 Å and 9 Ba (1 at 3.65, 4 at 3.75 and 4 at 3.77 Å)", "Bi2": "9 Ba (1 at 3.54, 4 at 3.67 and 4 at 3.75 Å)", "O": "6 Ba (4 at 2.61 and 2 at 3.21 Å) [OBa₆ octahedron, uneven bonds]", "H": "5 Ba (1 at 2.65 and 4 at 2.73 Å) and 1 Bi at 3.50 Å [HBa₅ square pyramid]"}, "lowest_mixture_of_other_formulas": [{"formula": "Ba2BiH", "space_group": "P4/nmm", "share_of_atoms": 0.533, "formation_energy_eV_per_atom": -1.051, "structure_is_from": "Alexandria"}, {"formula": "Ba4Bi2O", "space_group": "I4mm", "share_of_atoms": 0.467, "formation_energy_eV_per_atom": -1.729, "structure_is_from": "the Materials Project"}], "energy_above_that_mixture_meV_per_atom": 6}, "notes_on_the_results": {"notes": ["A learned potential took the relaxation's first steps, and DFT finished it. Its relaxation looked for no distortion of lower symmetry, except any that an order of spins or orbitals brings. A separate calculation of its harmonic phonons, in the same method, gave an imaginary mode. That may mean that the crystal would distort at 0 K. These values are for the structure as given.", "Through its 0 to 2 O and 0 to 4 H, each Ba shares edges with 0 to 4 Ba, and corners with 4 to 10 Ba (Ba–O/H–Ba 90 to 180°). That count leaves out Bi.", "The relaxed crystal is itself among the listed phases, one from the Materials Project, and the Materials Project or the COD lists a sample in its space group.", "No moments survive from a start with parallel spins.", "The band gap is direct, at the zone-boundary point k = (0, 0, 1). Here k is in the reciprocal axes of the conventional cell."]}, "run_times": {"relaxation_and_ground_state": ["Our DFT code, r²SCAN+rVV10 single point, 3 runs (15 atoms): from 11 s (25 k-points) to 25 s (81 k-points) on 4 vCPUs (AMD EPYC), summing to 52 s.", "Our DFT code, r²SCAN+rVV10 relaxation (15 atoms, 49 k-points, 6 steps): 13 s on 16 vCPUs (AMD EPYC).", "Our DFT code, r²SCAN+rVV10 single point with band energies (15 atoms, 49 k-points, bands at 33 k-points): 11 s on 16 vCPUs (AMD EPYC).", "Our DFT code, r²SCAN+rVV10 single point with band energies, 3 runs (15 atoms, 49 k-points): from 14 s (bands at 3 k-points) to 17 s (bands at 4 k-points) on 4 vCPUs (AMD EPYC), summing to 46 s.", "Our DFT code, r²SCAN+rVV10+SOC single point with band energies, 2 runs (15 atoms, 25 k-points): 15 s (bands at 7 k-points) and 38 s (with a search for the band edges over many further k-points) on 16 vCPUs (AMD EPYC).", "Together these used 27 vCPU-minutes."]}}